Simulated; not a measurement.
{"formula": "Ba3InS4Cl", "space_group": "I4/mcm", "property": "relaxed structure and ground state", "method": {"name": "AM05", "program": "VASP 6.6.1", "in_general": "The crystal is relaxed with density functional theory in VASP, a plane-wave PAW code, using AM05, a GGA functional, with spin. DFT starts from a learned potential's guess (PET-MAD or PET-OMat) where that lies near the starting structure, and from the starting structure too where the guess goes far. A few collinear magnetic orders are tried wherever a moment survives, and the relaxation keeps the starting symmetry unless such an order lowers it. All this is at 0 K, for perfectly ordered crystals, without zero-point energy, spin–orbit coupling, a Hubbard U or long-range dispersion forces. VASP gives the energies, forces and stresses, and our own optimiser moves the atoms and the cell, with the stress corrected for the finite cutoff."}, "structure": {"cell": {"a": 8.323, "c": 14.374}, "sites": [["Ba", "4a", 0, 0, 0.25], ["Ba", "8h", 0.1539, 0.6539, 0], ["In", "4b", 0, 0.5, 0.25], ["S", "16l", 0.1592, 0.6592, 0.3582], ["Cl", "4c", 0, 0, 0]], "relaxed_in": "AM05", "starting_structure": "a measured one from the Crystallography Open Database", "before_relaxation": {"space_group": "I4/mcm", "cell": {"a": 8.361, "c": 14.381}, "sites": [["Ba", "4a", 0, 0, 0.25], ["Ba", "8h", 0.1543, 0.6543, 0], ["In", "4b", 0, 0.5, 0.25], ["S", "16l", 0.1579, 0.6579, 0.3578], ["Cl", "4c", 0, 0, 0]]}}, "values": {"volume_Å3_per_atom": 27.66, "density_g_per_cm3": 4.61, "band_gap_eV": 2.79, "least_direct_gap_eV": 2.9, "magnetic_order": "none"}, "measured": ["Measured at an unlisted temperature: a = 8.361 Å and c = 14.381 Å (Pan et al., Journal of Solid State Chemistry, 2014; COD 1562238). The relaxed volume is 1.0% smaller. In the measured cell, the relaxed fractional coordinates put every atom within 0.02 Å of its measured place."], "notes_on_the_results": {"notes": ["Relaxed Ba₃InS₄Cl: space group I4/mcm, 18 atoms in the primitive cell, 27.66 Å³ per atom, 4.61 g/cm³", "Neighbours: Ba1 has 8 S at 3.50 Å and 2 Cl at 3.59 Å. Ba2 has 6 S (2 at 3.00 and 4 at 3.31 Å) and 2 Cl at 3.15 Å. In has 4 S at 2.44 Å [InS₄ tetrahedron, angles 101 to 114°]. S has 1 In at 2.44 Å and 5 Ba (1 at 3.00, 2 at 3.31 and 2 at 3.50 Å). Cl has 6 Ba (4 at 3.15 and 2 at 3.59 Å). The shortest Ba–Ba distance is 3.62 Å.", "Elemental S couldn't be calculated in AM05, so there is no formation energy.", "Elemental Cl couldn't be calculated in AM05, so there is no formation energy.", "Magnetism: no moments survive from a start with parallel spins.", "Band gap (AM05): 2.79 eV, indirect, from Γ to the zone-boundary point k = (0, 0, 1). The least direct gap is 2.90 eV, at the zone-boundary point k = (0, 0, 1). Here k is in the reciprocal axes of the conventional cell."]}, "run_times": {"this_calculation": ["VASP, AM05 single point, 2 runs (18 atoms): 70 s (75 k-points) and 71 s (16 k-points, spin-polarised, light settings) on 32 vCPUs (AMD EPYC).", "The learned potential PET-OMat, finite-difference Hessian to precondition DFT's relaxation (18 atoms): 15 s on 4 vCPUs (AMD EPYC).", "VASP, AM05 relaxation (18 atoms, 16 k-points, 3 steps): 1.8 min on 32 vCPUs (AMD EPYC).", "VASP, AM05 single point with band energies (18 atoms, 3×3×3 k-mesh, bands at 57 k-points): 4.2 min on 32 vCPUs (AMD EPYC).", "Together these used 4.5 vCPU-hours."]}}